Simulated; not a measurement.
{"formula": "Mg3PdPt2In3", "space_group": "P-62m", "property": "relaxed structure and formation energy", "method": {"name": "r²SCAN", "program": "our DFT code", "known_error": "On alloys and other crystals with few anions or none in our tests, it missed measured formation enthalpies by 0.05 eV per atom and volumes by 1.5% on average. Its competing phases and elements may have used any of our builds. Put on one zero, their energies agreed within 0.13 meV per atom in nine of ten, but about one magnetic run in fifty ended in another state."}, "notes": ["A learned potential took the relaxation's first steps, and DFT finished it. No distortion of lower symmetry was looked for, except any that an order of spins or orbitals brings, so the crystal may be unstable against one.", "The values with spin–orbit coupling rest on a further run, with no atom moved. All the others leave it out. In our tests on six compounds, our DFT code and VASP differed by 0.01 eV per atom on average in the coupling's effect on the formation energy.", "The hull is built from a list of measured and predicted phases of these elements, in the same method. Most of those were relaxed by a learned potential and then loosely by DFT, which in a few left the potential's cell as it was.", "In our tests the cohesive energies of 22 transition metals missed by 0.4 eV per atom on average, and a compound carries its elements' errors in proportion.", "The states at the Fermi level are averaged over about 0.1 eV.", "Our list of phases has no other structure of this formula, so none was compared."], "values": {"formation_energy_eV_per_atom": -0.612, "energy_above_hull_meV_per_atom": 51, "cohesive_energy_eV_per_atom": 3.7, "band_gap_eV": 0.0, "states_at_fermi_level_per_eV_per_atom": 0.31, "unenhanced_sommerfeld_coefficient_mJ_per_K2_per_mol_of_atoms": 0.72, "density_g_per_cm3": 9.03, "volume_Å3_per_atom": 18.68, "magnetic_order": "none", "formation_energy_with_spin_orbit_eV_per_atom": -0.592, "band_gap_with_spin_orbit_eV": 0.0, "states_at_fermi_level_with_spin_orbit_per_eV_per_atom": 0.32, "dimensions_of_bonding": 3, "is_polar": false, "nearest_neighbours_Å": {"Pd–In": 2.72, "Pt–In": 2.75, "Mg–Pt": 2.89}, "neighbours": {"Mg": "4 Pt at 2.89 Å, 1 Pd at 2.97 Å, 6 In (2 at 3.00 and 4 at 3.14 Å) and 2 Mg at 3.36 Å", "Pd": "6 In at 2.72 Å and 3 Mg at 2.97 Å", "Pt": "3 In at 2.75 Å, 6 Mg at 2.89 Å and 2 Pt at 3.36 Å", "In": "2 Pd at 2.72 Å, 2 Pt at 2.75 Å, 6 Mg (2 at 3.00 and 4 at 3.14 Å) and 2 In at 3.36 Å"}, "shortest_distances_of_other_pairs_Å": {"Pd–Pd": 3.36}, "lowest_mixture_of_other_formulas": [{"formula": "Mg7Pt4In5", "space_group": "P-6m2", "share_of_atoms": 0.533, "formation_energy_eV_per_atom": -0.631, "structure_is_from": "our own calculations"}, {"formula": "MgPd6In8", "space_group": "R-3", "share_of_atoms": 0.278, "formation_energy_eV_per_atom": -0.586, "structure_is_from": "Alexandria"}, {"formula": "MgPt", "space_group": "P4/mmm", "share_of_atoms": 0.156, "formation_energy_eV_per_atom": -0.912, "structure_is_by_analogy": true}, {"formula": "MgPt3In5", "space_group": "C2/c", "share_of_atoms": 0.033, "formation_energy_eV_per_atom": -0.642, "structure_is_from": "Alexandria"}], "energy_above_that_mixture_meV_per_atom": 51}, "structure": {"cell": {"a": 7.596, "c": 3.364}, "sites": [["Mg", "3f", 0.3906, 0, 0], ["Pd", "1a", 0, 0, 0], ["Pt", "2d", "1/3", "2/3", 0.5], ["In", "3g", 0.7183, 0, 0.5]], "relaxed_in": "r²SCAN", "before_relaxation": {"source": "a calculated one from the Alexandria database", "space_group": "P-62m", "cell": {"a": 7.638, "c": 3.413}, "sites": [["Mg", "3f", 0.3909, 0, 0], ["Pd", "1a", 0, 0, 0], ["Pt", "2d", "1/3", "2/3", 0.5], ["In", "3g", 0.7185, 0, 0.5]]}}, "notes_on_the_results": {"notes": ["The formation energy is relative to hcp Mg, fcc Pd (ferromagnetic in r²SCAN, unlike the real metal; the moments lower that metal by about 10 meV per Pd atom), fcc Pt and tetragonal In.", "No lower state came from starting with parallel or opposed spins."]}, "run_times": {"relaxation_and_ground_state": ["The learned potential PET-MAD, first guess at the structure, which DFT may not use (9 atoms): 8 s on 4 vCPUs (AMD EPYC).", "Our DFT code, r²SCAN single point, 9 runs (9 atoms): from 10 s (275 k-points, light settings) to 21 s (275 k-points, spin-polarised, light settings) on 4 vCPUs (AMD EPYC), summing to 2.5 min.", "Our DFT code, r²SCAN single point, 3 runs (18 atoms, spin-polarised, light settings): from 13 s (150 k-points) to 27 s (198 k-points) on 16 vCPUs (AMD EPYC), summing to 54 s.", "Our DFT code, r²SCAN relaxation (9 atoms, 275 k-points, 6 steps): 22 s on 4 vCPUs (AMD EPYC).", "Our DFT code, r²SCAN relaxation (9 atoms, 735 k-points, 5 steps): 18 s on 16 vCPUs (AMD EPYC).", "Our DFT code, r²SCAN single point with band energies (9 atoms, 324 k-points, bands at 144 k-points): 12 s on 16 vCPUs (AMD EPYC).", "Our DFT code, r²SCAN single point with density of states (9 atoms, 144 k-points, 1,152-point k-mesh for the density of states): 22 s on 4 vCPUs (AMD EPYC).", "Our DFT code, r²SCAN+SOC single point with density of states (9 atoms, 144 k-points, 1,152-point k-mesh for the density of states): 23 s on 16 vCPUs (AMD EPYC).", "Together these used 42 vCPU-minutes."]}}